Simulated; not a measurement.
{"formula": "Rh2MnGe", "space_group": "Fm-3m", "property": "relaxed structure and ground state", "method": {"name": "r²SCAN", "program": "VASP 6.6.1", "in_general": "The crystal is relaxed with density functional theory in VASP, a plane-wave PAW code, using r²SCAN, a meta-GGA functional, with spin. DFT starts from a learned potential's guess (PET-MAD or PET-OMat) where that lies near the starting structure, and from the starting structure too where the guess goes far. A few collinear magnetic orders are tried wherever a moment survives, and the relaxation keeps the starting symmetry unless such an order lowers it. All this is at 0 K, for perfectly ordered crystals, without zero-point energy, spin–orbit coupling, a Hubbard U or long-range dispersion forces. VASP gives the energies, forces and stresses, and our own optimiser moves the atoms and the cell, with the stress corrected for the finite cutoff.", "caveats": ["In our tests r²SCAN made most magnetic metals' net moments too large, a few by over half. A weak moment can be several times too large, and even a large one may not be real."]}, "notes": ["In our tests r²SCAN made most magnetic metals' net moments too large, a few by over half. A weak moment can be several times too large, and even a large one may not be real."], "structure": {"cell": {"a": 6.039}, "sites": [["Rh", "8c", 0.25, 0.25, 0.25], ["Mn", "4a", 0, 0, 0], ["Ge", "4b", 0.5, 0.5, 0.5]], "relaxed_in": "r²SCAN", "starting_structure": "a calculated one from the Materials Project", "before_relaxation": {"space_group": "Fm-3m", "cell": {"a": 6.041}, "sites": [["Rh", "8c", 0.25, 0.25, 0.25], ["Mn", "4a", 0, 0, 0], ["Ge", "4b", 0.5, 0.5, 0.5]]}}, "values": {"volume_Å3_per_atom": 13.76, "density_g_per_cm3": 10.06, "formation_energy_eV_per_atom": -0.587, "cohesive_energy_eV_per_atom": 5.07, "band_gap_eV": 0.0, "magnetic_order": "ferromagnetic", "net_spin_moment_μB_per_formula_unit": 5.02, "largest_atomic_spin_moment_μB": 3.87}, "notes_on_the_results": {"notes": ["Relaxed Rh₂MnGe: space group Fm-3m, 4 atoms in the primitive cell, 13.76 Å³ per atom, 10.06 g/cm³", "Neighbours: Rh has 4 Ge at 2.61 Å, 4 Mn at 2.61 Å and 6 Rh at 3.02 Å. Mn has 8 Rh at 2.61 Å and 6 Ge at 3.02 Å. Ge has 8 Rh at 2.61 Å and 6 Mn at 3.02 Å.", "Formation energy: −0.587 eV per atom, from fcc Rh (space group Fm-3m), antiferromagnetic δ-Mn (space group Im-3m, lower in r²SCAN than its usual form) and Ge (space group Fd-3m).", "Cohesive energy: 5.07 eV per atom, from free atoms. The elements' own are Rh 5.42, Mn 3.23, Ge 3.87. These all leave out spin–orbit coupling, which usually lowers a free atom's energy more than a bound one's, and so would probably lower the crystal's cohesive energy by up to about 0.12 eV per atom.", "Magnetism: ferromagnetic, with a net moment of 5.02 μB per formula unit (μ₀M = 1.063 T). The moments within atomic spheres, whose radii are about 0.4 of each atom's shortest bond and so grow with it, are Rh 0.55, Mn 3.87 μB.", "This is the lowest state found from six collinear starts. On the structure relaxed from parallel spins, rougher runs with fewer k-points give the states these energies in meV per Mn, by the share of Mn–Mn pairs that are opposed: parallel, 0; 1/4 at 4.27 Å and half at 6.04 Å, +102; 2/3 at 4.27 Å and 1/3 at 6.04 Å, +132; 2/3 at 4.27 Å and none at 6.04 Å, +133. One opposed order ends in a cell of another shape, which differs from this one by a strain of up to 9%, and lies 61 meV per Mn above this state. That isn't a coupling of the spins, so the list's differences are counted instead. An order that turns over less often, as with two layers up and two down, or unevenly, as with one spin in four, lies closer to parallel spins, at +102 meV per Mn in the rougher runs, but isn't counted as the best other state. The list leaves out further states, from +139 up.", "Band gap (r²SCAN): none, so it is a metal. The density of states at the Fermi level, averaged over about 0.1 eV, is 0.27 per eV per atom. Its spin polarisation is 84%, in favour of the majority spin."]}, "run_times": {"this_calculation": ["VASP, r²SCAN single point, 7 runs (spin-polarised, light settings): from 58 s (4 atoms, 5×5×5 k-mesh) to 24 min (16 atoms, 128 k-points) on 4 vCPUs (AMD EPYC), summing to 37 min.", "VASP, r²SCAN single point, 2 runs (spin-polarised): 3.4 min (8 atoms, 392 k-points) and 7.1 min (16 atoms, 128 k-points, light settings) on 16 vCPUs.", "The learned potential PET-OMat, finite-difference Hessian to precondition DFT's relaxation, 4 runs: from 8 s (4 atoms) to 9 s (8 atoms) on 4 vCPUs (Intel Xeon), summing to 34 s.", "VASP, r²SCAN relaxation (4 atoms, 7×7×7 k-mesh, spin-polarised, 2 steps): 2.3 min on 4 vCPUs (AMD EPYC).", "VASP, r²SCAN relaxation, 3 runs (spin-polarised): from 3.8 min (8 atoms, 192 k-points, 2 steps) to 13 min (8 atoms, 245 k-points, 5 steps) on 16 vCPUs, summing to 21 min.", "VASP, r²SCAN single point with band energies (4 atoms, 2,000 k-points, bands at 72 k-points, spin-polarised): 2.6 min on 16 vCPUs (AMD EPYC).", "Together these used 12 vCPU-hours."]}}